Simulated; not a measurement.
{"formula": "Zr6Cu5Al", "space_group": "Immm", "property": "plasma frequency and Fermi velocity", "method": {"name": "r²SCAN", "program": "Our DFT code and BoltzTraP2 26.3.1", "known_error": "In our tests on 28 metals, its plasma frequencies missed the measured ones by 13% in the median and were mostly too high, most of all in the magnets Fe and FeSn, at 1.7 and 2.6 times the measured."}, "notes": ["BoltzTraP2 interpolated the bands from 1173 irreducible k-points. The sums over the Fermi surface are at 300 K, without spin–orbit coupling. The plasma frequency is Drude's, unscreened. All electrons are taken to have one mean free path λ, which isn't calculated. Correlations that make electrons heavier are left out.", "These are the figures of the magnetic order that is given, and can change much with that order.", "The remaining notes are on the crystal's structure and ground state.", "r²SCAN can give a metal moments that are too large, or that the real one lacks, and can choose the wrong order."], "values": {"plasma_frequency_eV": 2.46, "rms_fermi_velocity_1e5_m_per_s": 2.39, "resistivity_times_mean_free_path_1e-16_ohm_m2": 21.6, "lowest_plasma_frequency_eV": 2.26, "highest_plasma_frequency_eV": 2.71, "resistivity_times_mean_free_path_along_best_axis_1e-16_ohm_m2": 18.1, "resistivity_times_mean_free_path_along_worst_axis_1e-16_ohm_m2": 25.0, "spin_polarisation_of_current_percent": -24}, "structure": {"cell": {"a": 4.626, "b": 6.606, "c": 13.908}, "sites": [["Zr", "4g", 0, 0.2401, 0], ["Zr", "8l", 0, 0.2542, 0.3284], ["Cu", "2b", 0, 0.5, 0.5], ["Cu", "4i", 0, 0, 0.1628], ["Cu", "4j", 0.5, 0, 0.3448], ["Al", "2c", 0.5, 0.5, 0]], "relaxed_in": "r²SCAN", "starting_structure": "a calculated one from the Alexandria database"}, "ground_state": {"method": "r²SCAN", "program": "our DFT code", "energy_above_hull_meV_per_atom": 75, "magnetic_order": "ferromagnetic"}, "repeats": [{"of": "a sum over the Fermi surface", "report": ["Fermi surface at 300 K, on the structure that our DFT code relaxed, by BoltzTraP2 on VASP's bands in r²SCAN without spin–orbit coupling.", "The plasma frequency is 2.75 eV along b, 2.44 along a and 2.28 along c, with a root mean square of 2.50. The root-mean-square velocity is 2.42 × 10⁵ m/s.", "With one mean free path for all electrons, the resistivity times that path is 17.9 × 10⁻¹⁶ Ω m² along b, 22.4 along a and 24.8 along c, with a harmonic mean of 21.3.", "The mean plasma frequency is 1.54 eV for the majority spin and 1.97 eV for the minority spin, which add in squares. In this sum the two have 0.19 and 0.53 states per eV and atom, with root-mean-square velocities of 2.91 and 2.22 × 10⁵ m/s. With one relaxation time, the current's spin polarisation is 24%, in favour of the minority spin.", "Each run chooses its own uniform k-mesh, which here has 19,773 points, so part of any difference from another run may be the mesh's."], "run_times": {"this_calculation": ["BoltzTraP2, band interpolation and Boltzmann transport, 5 runs (12 atoms): from 4 s (16 bands, 159 irreducible k-points) to 51 s (17 bands, 2,800 irreducible k-points) on 4 vCPUs, summing to 74 s."]}}], "notes_on_the_results": {"notes": ["The plasma frequency is 2.71 eV along b, 2.37 along a and 2.26 along c, with a root mean square of 2.46.", "The resistivity times λ is 18.1 × 10⁻¹⁶ Ω m² along b, 23.0 along a and 25.0 along c, with a harmonic mean of 21.6.", "The mean plasma frequency is 1.51 eV for the majority spin and 1.93 eV for the minority spin, which add in squares. In these sums the two spins have 0.19 and 0.53 states per eV and atom, with root-mean-square velocities of 2.87 and 2.19 × 10⁵ m/s. With one relaxation time, the current's spin polarisation is 24%, in favour of the minority spin."]}, "run_times": {"this_property": ["Our DFT code, r²SCAN single point with band energies, 9 runs (12 atoms, 432 k-points, spin-polarised): from 36 s (bands at 66 k-points) to 2.1 min (bands at 320 k-points) on 16 vCPUs (Intel Xeon), summing to 11 min.", "BoltzTraP2, band interpolation and Boltzmann transport, 4 runs (12 atoms): from 5 s (15 bands, 66 irreducible k-points) to 15 s (17 bands, 1,173 irreducible k-points) on 4 vCPUs (AMD EPYC), summing to 30 s.", "Together these used 3.0 vCPU-hours."]}}